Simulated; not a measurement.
{"subject": "a clean grain boundary", "material": "Zr (hcp)", "boundary": "(22-45)[1-100] symmetric tilt boundary", "method": "Plane-wave PAW DFT in our DFT code, at 0 K, without vibrations or spin–orbit coupling. The cell is a periodic bicrystal of 86 atoms, with two equivalent boundaries about 14 Å apart. r²SCAN relaxed its atoms (to 0.01 eV/Å, from a shaken start in place of the program's test for saddles) and its third vector, with the other two held at r²SCAN's bulk lattice. The boundary's energy is the bicrystal's excess over the perfect crystal, on the same k-points in the plane. The work of separation is the energy to part one boundary into two faces in the same repeat, so it has no plastic work and no larger reconstruction. The faces are as the cut leaves them, and may keep part of the boundary. r²SCAN relaxed the faces on a coarser mesh, and their energy is on the bicrystal's. The values in PBEsol and RPBE are single points on r²SCAN's structures, scaled evenly to each method's own bulk volume. The bicrystal's mesh has 48 k-points, a Gaussian smearing of 0.15 eV is extrapolated to none, and the smooth cutoff's middle is 450 eV in r²SCAN, 450 eV in PBEsol and 450 eV in RPBE. The search for lower electronic states was on for these energies.", "search": "Potentials only proposed the structures. 4,073 trials, many with annealing, varied the grains' slide and the boundary's number of atoms, in repeats of up to 2 coincidence cells. Most ran on the learned potential NEP89, and the learned potential PET-MAD ranked the best. The first two searches, which were independent, ended on the same energy. r²SCAN relaxed 5 candidates, and this is the lowest that ended soundly, or the simplest within 0.003 J/m² plus 0.7% of it. The cut is the weakest that the potential found among 71 flat and wavy ones, with the two weakest compared in r²SCAN.", "lab_check": "This sort missed its lab check, of clean boundaries in metals. The median of three of our higher-energy boundaries stood for a polycrystal. The energies were measured hot, and ours are at 0 K. Works of separation are unchecked.", "our_tests": "These are of samples from all our crystals. Of 62 boundaries searched again, about three times as long and from other seeds, 4 fell by 3 to 5% in energy and no other by over 1%. In 30, grains 1.7 times as thick changed the energy by 1.3% on average (at most 6.5%), and the excess volume by 0.03 Å (10% of its mean). Relaxing 13 again, with no symmetry and the program's own tolerances and test for saddles, left 12 within 0.5%, while one grain of the other transformed. On six, VASP's r²SCAN was within 3% of our DFT code's in the work of separation, and in the energy within 4%, or 0.003 J/m² for a twin of 0.02.", "doubts": ["In our r²SCAN single points the ω phase lies about 15 meV an atom below hcp, so an ω-like core would be favoured.", "Some of these results are doubtful; see the notes after them."], "geometry": {"relation": "The upper grain is the lower one turned by 180° about the boundary's normal.", "disorientation_deg": 76, "lower_grain's_directions": {"x": "[1-100]", "y": "[5 5 -10 -12]"}, "r²SCAN_lattice_constants_A": [3.245, 3.245, 5.154], "in_series": ["symmetric tilt about [1-100], at 104° (the tilt angle, which is 0° on (0001))"]}, "boundary_energy_J_m2": {"r²SCAN": 0.6, "PBEsol": 0.606, "RPBE": 0.612}, "work_of_separation_J_m2": {"r²SCAN": 3.2, "PBEsol": 3.26, "RPBE": 2.69}, "agreement": "The methods agree on the sign of the boundary's energy, and span 2% of r²SCAN's value. The methods agree on the sign of the work of separation, and span 18% of r²SCAN's value.", "r²SCAN_plain_faces": {"about": "r²SCAN relaxed the perfect crystal's slab, 14 Å thick or more and in its smallest repeat, at the flat cut on this plane that the potential found weakest. Where the grains' planes differ, it's the mean of their two slabs. The work to those faces is the work of that cleaving less the boundary's energy.", "work_of_cleaving_the_perfect_crystal_J_m2": 3.79, "work_of_separation_to_those_faces_J_m2": 3.19}, "r²SCAN_form": {"about": "A bond joins atoms within 3.9 Å. An atom is disturbed if its nearest shells, of twelve or more atoms, lie, as a root mean square, over a tenth of the shortest bond from their places in either grain. A hole's radius is the distance from its middle to the nearest nucleus. Counts are for one boundary.", "excess_volume_A3_per_A2": 0.01, "repeat_in_coincidence_cells": 1, "repeat's_area_A2": 73.7, "the_boundary's_plane_is": "no mirror or glide plane", "disturbed_atoms_per_nm2": 35.3, "net_bonds_missing_per_nm2": 6.8, "bonds_cut_in_separation_per_nm2": 39.3, "shortest_distances_A": {"bicrystal": {"Zr–Zr": 2.79}, "bulk": {"Zr–Zr": 3.19}}, "roomiest_hole's_radius_A": {"bicrystal": 2.27, "bulk": 2.27}}, "r²SCAN_sites": {"about": "The 12 most disturbed of the boundary's unlike sites, and then the bulk's.", "columns": ["element", "height_over_the_boundary_A", "in_each_repeat", "bonds", "shortest_bond_A", "mean_bond_A", "voronoi_volume_A3"], "rows": [["Zr", -0.05, 1, 11, 2.79, 3.16, 22.1], ["Zr", -0.15, 1, 11, 3.0, 3.26, 25.3], ["Zr", 1.07, 1, 12, 2.96, 3.24, 23.2], ["Zr", -0.13, 1, 11, 2.95, 3.27, 24.8], ["Zr", -0.21, 1, 12, 2.96, 3.24, 22.6], ["Zr", -0.06, 1, 12, 3.01, 3.26, 23.9], ["Zr", -1.5, 1, 11, 2.83, 3.15, 21.8], ["Zr", 1.08, 1, 11, 2.96, 3.21, 23.1], ["Zr", 1.93, 1, 11, 2.79, 3.16, 22.1], ["Zr", 2.08, 1, 12, 2.99, 3.25, 23.7], ["Zr", -1.76, 1, 12, 3.01, 3.3, 24.7], ["Zr", 1.03, 1, 13, 2.88, 3.29, 23.3], ["Zr", "bulk", null, 12, 3.19, 3.22, 23.5]]}, "r²SCAN_other_forms": [{"repeat_in_coincidence_cells": 1, "boundary_energy_J_m2": 0.621, "excess_volume_A3_per_A2": 0.0}, {"repeat_in_coincidence_cells": 2, "boundary_energy_J_m2": 0.651, "excess_volume_A3_per_A2": 0.03}], "r²SCAN_structure": {"about": "The relaxed bicrystal, in Cartesian Å. One boundary lies at z = 13.71, and the other at about 0.", "cell": [[5.621, 0.0, 0.0], [2.81, 13.118, 0.0], [0.0, 0.0, 27.429]], "atoms": ["Zr 0.79 3.19 1.03", "Zr 6.51 9.02 1.07", "Zr 1.98 6.03 1.08", "Zr 1.73 0.62 1.93", "Zr 3.30 10.87 2.08", "Zr 4.27 7.64 2.50", "Zr 3.89 4.36 2.60", "Zr 4.59 1.35 2.81", "Zr 6.19 11.56 3.25", "Zr 7.33 8.73 3.90", "Zr 6.36 5.71 3.94", "Zr 1.53 2.64 4.21", "Zr 3.47 12.56 4.72", "Zr 4.52 9.54 4.99", "Zr 3.52 6.49 5.18", "Zr 4.55 3.56 5.53", "Zr 3.43 0.58 5.71", "Zr 7.14 10.66 6.26", "Zr 6.45 7.55 6.60", "Zr 1.65 4.47 6.73", "Zr 0.66 1.44 7.16", "Zr 4.46 11.65 7.61", "Zr 3.58 8.69 7.88", "Zr 4.37 5.63 8.01", "Zr 3.45 2.44 8.27", "Zr 7.25 12.56 8.74", "Zr 6.33 9.66 9.19", "Zr 1.73 6.66 9.38", "Zr 6.29 3.59 9.47", "Zr 1.70 0.33 10.32", "Zr 3.59 10.47 10.55", "Zr 4.49 7.41 10.66", "Zr 3.58 4.42 10.74", "Zr 4.52 1.46 10.95", "Zr 6.71 11.75 11.96", "Zr 7.05 8.66 12.02", "Zr 6.77 5.67 12.15", "Zr 1.32 2.67 12.22", "Zr 4.60 4.16 13.51", "Zr 0.57 0.02 13.56", "Zr 4.73 10.19 13.59", "Zr 3.62 7.18 13.66", "Zr 3.30 1.25 13.66", "Zr 7.64 9.92 14.74", "Zr 1.92 4.10 14.78", "Zr 6.45 7.09 14.79", "Zr 6.70 12.49 15.64", "Zr 5.14 2.24 15.80", "Zr 4.16 5.48 16.22", "Zr 4.54 8.76 16.32", "Zr 3.85 11.77 16.53", "Zr 2.24 1.55 16.97", "Zr 1.10 4.39 17.61", "Zr 2.07 7.41 17.65", "Zr 6.90 10.48 17.92", "Zr 4.96 0.56 18.44", "Zr 3.91 3.57 18.70", "Zr 4.91 6.63 18.89", "Zr 3.89 9.56 19.24", "Zr 5.00 12.54 19.42", "Zr 1.29 2.46 19.98", "Zr 1.98 5.57 20.31", "Zr 6.78 8.65 20.45", "Zr 7.77 11.67 20.88", "Zr 3.97 1.46 21.32", "Zr 4.85 4.43 21.59", "Zr 4.06 7.49 21.73", "Zr 4.98 10.67 21.99", "Zr 1.18 0.56 22.45", "Zr 2.10 3.45 22.91", "Zr 6.70 6.46 23.09", "Zr 2.14 9.53 23.19", "Zr 6.73 12.79 24.03", "Zr 4.84 2.65 24.27", "Zr 3.94 5.71 24.38", "Zr 4.85 8.70 24.46", "Zr 3.91 11.66 24.67", "Zr 1.72 1.36 25.67", "Zr 1.38 4.45 25.73", "Zr 1.66 7.45 25.86", "Zr 7.11 10.45 25.93", "Zr 3.84 8.96 27.22", "Zr 7.87 13.10 27.27", "Zr 3.70 2.93 27.30", "Zr 4.81 5.94 27.37", "Zr 5.13 11.87 27.38"]}, "notes_on_the_results": {"doubts": ["With all its atoms free, the cleaved cell's thin grains or its second boundary changed, and r²SCAN's work of separation was 2.93 J/m². So the half of it around that boundary was held, which can leave the work a few per cent high.", "On the final mesh the cleaved cell has a force of 0.3 eV/Å left, counting its held atoms.", "The grains are distorted even in their middles (an atom's neighbours lie up to 0.25 Å from their places), so the two boundaries interact. ", "Its other forms may differ from it only in their grains' thickness.", "61% of the cell's atoms fit neither grain, so this is a wide layer, perhaps of another phase, whose energy needn't be a sharp boundary's and may depend on the cell.", "In r²SCAN the cleaved cell is spin-polarised."]}, "run_times": ["search for the boundary's low forms, on the learned potential NEP89 (in LAMMPS) and the learned potential PET-MAD, 2 runs: 830 to 871 s each on 16 vCPUs (AMD EPYC).", "r²SCAN relaxation of the bulk, in our DFT code (2 atoms): 30 s on 16 vCPUs (AMD EPYC).", "r²SCAN relaxation of one form of the boundary, with single points of it and of the perfect crystal, in our DFT code, 4 runs (78 to 86 atoms): 763 to 1,403 s each on 16 vCPUs (AMD EPYC, Intel Xeon, Intel Xeon Platinum 8375C).", "r²SCAN relaxation of one form of the boundary, with single points of it and of the perfect crystal, in our DFT code (162 atoms): 1,878 s on 32 vCPUs (Intel Xeon).", "r²SCAN single points of the bicrystal and the perfect crystal, in our DFT code, 3 runs (82 to 162 atoms): 63 to 117 s each on one H100.", "search for the weakest cut, on the learned potential PET-MAD, 2 runs (86 atoms): 158 to 173 s each on 16 vCPUs (AMD EPYC).", "r²SCAN relaxation and single point of the cleaved cell, in our DFT code, 4 runs (44 to 86 atoms): 208 to 611 s each on one H100.", "PBEsol relaxation of the bulk, in our DFT code (2 atoms): 18 s on 16 vCPUs (AMD EPYC).", "PBEsol single points of the bicrystal and the perfect crystal, in our DFT code (86 atoms): 27 s on one H100.", "PBEsol single point of the cleaved cell, in our DFT code (86 atoms): 38 s on one H100.", "RPBE relaxation of the bulk, in our DFT code (2 atoms): 19 s on 16 vCPUs (AMD EPYC).", "RPBE single points of the bicrystal and the perfect crystal, in our DFT code (86 atoms): 39 s on one H100.", "RPBE single point of the cleaved cell, in our DFT code (86 atoms): 60 s on one H100.", "search for the perfect crystal's weakest flat cut, on the learned potential PET-MAD (44 atoms): 27 s on 8 vCPUs (AMD EPYC)."]}